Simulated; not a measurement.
{"step": "Co(CH2CHCH2)(CO)3* → Co(CH2CHCH2)(CO)2* + CO*", "covered_by": "Cl*, 12 in the cell, or 8.1 a nm²", "face": "CoSi₂(111)", "about": "Part of a network of reactions for the thermal atomic layer deposition of CoSi2 on itself. The slab was cut from the crystal at rev-vdW-DF2's lattice (a = 5.349 Å), and is 10.7 Å thick, with its lowest 50% of atoms held and Si outermost. In rev-vdW-DF2 it had the lowest surface energy of 18 endings of 9 low-index faces that aren't polar, each in its smallest cell, at chemical potentials midway between those of the film's equilibria with its two neighbouring solids. In rev-vdW-DF2's tests of this slab with Cl, CO and an adatom, a finer k-mesh than the energies' moved an energy of adsorption by up to 0.02 eV (1.6%), a wider cell (where the site was the same) by 0.01 eV (1.2%), and more held layers by 0.09 eV (7.5%), where the percentages are of those energies' mean size.", "method": "Plane-wave PAW DFT in our DFT code. rev-vdW-DF2 made the structures and vibrations, from starts that learned potentials proposed, and r²SCAN+rVV10, optB88-vdW and RPBE are single points on those structures. optB88-vdW is close kin to rev-vdW-DF2, so their agreement shows little. RPBE has no dispersion, so it binds large fragments too weakly, to the slab and to each other. A star marks what is adsorbed. Energies are electronic, with no zero-point energy unless they say so. PET-MAD ran with D3 dispersion. The slab is Co48Si96, with its lowest 72 atoms held, in a cell of 1.49 nm² by 32.5 Å, with a dipole correction. Its k-mesh is 2×2 shifted for structures and 3×3 shifted for energies, which are extrapolated from a Gaussian smearing of 0.2 eV. Each energy had a search for lower electronic states. rev-vdW-DF2's also tested for a magnet, and the other methods have spin only where it found one. In a bond or a structure the slab's atoms are marked (s) and the layer's (l), and z is from the slab's highest atom under the layer alone. Atoms count as bonded within 1.22 times the sum of their covalent radii plus 0.1 Å, and hollows of different stacking aren't told apart. Wavenumbers are with the slab held still, so by the reduced mass the stretch of a bond to one of its atoms is too low, by up to about half where that atom is much the lighter. The layer is held still too, so the stretch of a heavy atom's bond to one of its light atoms can be several times too low. The layer's copies are spectators, and whatever the equation names is added to them. Every structure has that same count, which stay whole on the slab but are arranged anew, and its energy is taken against the layer alone, as its own search arranged it, which needn't be the lowest way. What is added can squeeze the spectators into the rest of a small cell, which can cost more than on a wide face at this coverage. Only a metal atom that is added, bare or in a complex, may bond to spectators, and not if one of its ligands is their like. Any other bond to one counts as another species, and so as another step. Whether such a layer would form, or last at a process's temperature, isn't tested here. Each reactant and product is at its lowest found, in a cell of its own with the whole layer. But Co(CH2CHCH2)(CO)3* was sought by landing the free molecule, so a lower form may lie behind a barrier. A path may pass through such a form, and the values still count from the given one.", "the_layer_alone_in_rev-vdW-DF2": {"copies_by_their_bonds": {"Cl to 1 Si": 12}, "it_rebuilds_the_face": "It moves atoms of the slab by up to about 0.9 Å."}, "search": "The learned potential PET-MAD began 18 scans and 40 guesses with the bonds half made, tried tops in 112 further arrangements of the spectators, and refined the lowest. DFT tried 4 of its lowest paths, and a lower one may exist. Moves between sites, of the spectators too, are taken to be faster than the step.", "known_errors": ["Against 15 barriers of small molecules on Ru, Rh, Ir and NiAl, derived from measurements (three are those of functionals that match molecular beams, one of them RPBE), the mean absolute error was 0.41 eV (46% of the mean size) in rev-vdW-DF2, 0.50 (55%) in r²SCAN+rVV10, 0.35 (39%) in optB88-vdW and 0.16 (18%) in RPBE. On average rev-vdW-DF2 put the 7 from the gas 0.56 eV (77%) too low, the 5 splittings on the surface 0.29 eV (31%) too low and the 3 recombinations 0.28 eV (22%) too high. In rev-vdW-DF2, 29 differences between them of over 0.2 eV (0.87 on average) were 58% off, and 86% had the right sign. So rev-vdW-DF2 missed our pass mark (0.2 eV and 25%, with differences under 50% off and 85% right in sign). RPBE met it. Trends between faces are barely tested. No measured case had a halogen, a precursor or a large ligand, or was on Mo or a silicide.", "In all 26 whole reactions that were checked against tabulated enthalpies (of metal halides, carbonyls and RuO₄), all four methods put the way from the gaseous precursor to the film too far uphill, by a mean 1.6 to 1.9 eV a molecule (47% to 57% of the mean size). Their spread doesn't show this error, and how it's shared among the steps is unknown.", "That check is of clean faces. Among spectators only two values were checked, water's binding among O on Ru and CO's barrier to burning among O on Rh (with 0.44 of a layer, against the measured 0.5), and the mean absolute error was 0.18 eV (20% of the mean size) in rev-vdW-DF2, 0.33 (37%) in r²SCAN+rVV10, 0.18 (21%) in optB88-vdW and 0.27 (30%) in RPBE. These are too few for a pass.", "A lower arrangement may exist. A fragment that is no step's reactant has seldom had such a start.", "Of 161 random states and tops on covered faces, a search twice as long from another seed found one lower by over 0.1 eV for 29 (18%), by 1.12 eV at most, and only a higher one for 25. It found one for 1 of the 2 that had none.", "In 14 random cases with no spin in the narrower cells, VASP's r²SCAN+rVV10 gave the saddles' heights over their two ends within 0.008 eV of this program's on average (1.0% of their mean size), and 0.04 eV at worst."], "top_above_the_reactants_eV": {"covered": {"rev-vdW-DF2": 0.53, "r²SCAN+rVV10": 0.51, "optB88-vdW": 0.39, "RPBE": 1.09, "range": "0.70 eV, 111% of their mean size (0.14 eV without RPBE)"}, "clean": {"rev-vdW-DF2": 0.27, "r²SCAN+rVV10": 0.1, "optB88-vdW": 0.43, "RPBE": 0.84}}, "top_above_the_free_molecule_eV": {"covered": {"rev-vdW-DF2": 0.11, "r²SCAN+rVV10": 0.03, "optB88-vdW": -0.2, "RPBE": 1.24, "range": "1.44 eV, 365% of their mean size (0.31 eV without RPBE)", "signs": "differ"}, "clean": {"rev-vdW-DF2": -0.29, "r²SCAN+rVV10": -0.52, "optB88-vdW": -0.26, "RPBE": 1.13}}, "rates": {"about": "By transition-state theory, at kT/h over the highest in free energy of the top and the two sides, with no tunnelling, diffusion or count of equivalent paths. Where two fragments meet, a constant is per site, and is to be multiplied by both coverages. The adsorbate's atoms vibrate harmonically on a rigid slab, with imaginary modes and those under 50 cm⁻¹ raised to that, which understates the entropy of what is loosely bound. They leave out the layer's own vibrations and the entropy of its arrangements. The products apart have no energy here, so no rise to them is counted.", "°C": [200, 300, 400], "forward": {"rev-vdW-DF2_zero_point_change_to_the_top_eV": 0.0, "rev-vdW-DF2_prefactor_over_the_top_at_300_°C_per_s": "3.0e+11", "log10_rate_constant_per_s": {"rev-vdW-DF2": [5.9, 6.9, 7.5], "r²SCAN+rVV10": [6.1, 7.0, 7.6], "optB88-vdW": [7.4, 8.1, 8.6], "RPBE": [-0.1, 1.9, 3.3], "range": [7.5, 6.2, 5.3], "range_without_RPBE": [1.5, 1.2, 1.1]}}, "from_the_gas": {"about": "Of an ideal gas that is trapped at every collision, and then either leaves or takes this step, on 15 sites a nm². It assumes a free way to where the path begins, which may be a ready hole in the layer, so the real chance may be orders of magnitude lower.", "collisions_per_site_and_s_at_10_Pa": [6000.0, 5400.0, 5000.0], "log10_chance_per_collision_if_the_way_in_is_free": {"rev-vdW-DF2": [-7.4, -7.0, -6.7], "r²SCAN+rVV10": [-6.6, -6.4, -6.2], "optB88-vdW": [-4.1, -4.3, -4.4], "RPBE": [-19.5, -17.0, -15.2], "range": [15.4, 12.7, 10.8], "range_without_RPBE": [3.3, 2.7, 2.3]}}}, "in_rev-vdW-DF2": {"apart": {"Co(CH2CHCH2)(CO)3*": "it lies clear of the slab"}, "along_the_path": {"top": {"eV_against_the_top_on_the_structures_mesh": 0.0, "parting_Co1–O13_Å": 2.46, "bonded": "C to 1 Co"}, "after": {"eV_against_the_top_on_the_structures_mesh": -0.01, "parting_Co1–O13_Å": 2.74, "bonded": "C to 1 Co"}}, "at_the_top": {"bonds_to_the_slab_Å": {"C12–Co(s)": [1.74]}, "own_bonds_Å": {"Co1–C2": 2.07, "Co1–C5": 2.04, "C2–C5": 1.41, "Co1–C7": 2.07, "C5–C7": 1.41, "Co1–C10": 1.75, "C10–O11": 1.15, "C12–O13": 1.16, "Co1–C14": 1.76, "C14–O15": 1.15}, "bader_charge_e": 0.01, "bader_charges_e": {"Co1": 0.71, "C2": -0.14, "C5": -0.06, "C7": -0.14, "C10": 0.94, "O11": -1.1, "C12": 0.82, "O13": -1.14, "C14": 0.94, "O15": -1.1}, "work_function_eV": {"the_layer_alone": 5.96, "with_it": 4.96}, "moment_of_the_cell_μB": 0.33, "wavenumbers_cm-1": "14 25 28 39 56 64 88 97 105 113 142 181 354 361 406 406 440 448 449 455 478 481 502 542 584 734 771 901 913 930 1012 1021 1217 1224 1384 1457 1500 1915 2000 2020 3022 3026 3053 3119 3124", "to_the_nearest_spectators_Å": ["C12–Cl(l) 3.01", "C12–Cl(l) 3.03", "C12–Cl(l) 3.04"], "structure_Å": "Co1 0.00 0.00 5.05; C2 0.02 -2.00 5.59; H3 0.18 -1.89 6.67; H4 0.65 -2.73 5.09; C5 -1.21 -1.64 5.01; H6 -1.44 -2.00 4.00; C7 -1.94 -0.54 5.53; H8 -1.94 -0.34 6.60; H9 -2.79 -0.15 4.97; C10 1.75 0.07 5.08; O11 2.90 0.11 5.16; C12 -0.43 -0.10 1.50; O13 -0.51 0.03 2.65; C14 -0.38 1.72 5.13; O15 -0.61 2.84 5.22; Co(s) -0.34 -0.23 -0.24; Cl(l) 1.06 -2.64 2.13; Cl(l) 1.87 1.86 1.78; Cl(l) -3.29 -1.09 1.78"}}, "notes": ["The two faces' tops are bound in unlike ways, so their difference includes a change of path.", "In RPBE the reactant lies above the free molecule at this structure, so barriers and rates from that state mean little there."], "doubts": ["The barrier to getting through the layer from the gas has no estimate here, and may be what limits this step.", "Some of these results are doubtful; see the notes after them."], "notes_on_the_results": {"doubts": ["Co(CH2CHCH2)(CO)3*, with the layer, moves an atom of the slab by about 0.95 Å, so it doesn't simply lie on the face as that was cut."]}, "run_times": ["a search for a fragment's layers with the learned potential PET-MAD (168 atoms): 7,749 s on 16 vCPUs (AMD EPYC).", "anneals by molecular dynamics, and relaxations with a learned potential, and not DFT (156 atoms): 83 s on one shared H100.", "relaxations with a learned potential, and not DFT (156 atoms): 1 s on one shared H100.", "rev-vdW-DF2 relaxation of a slab in our DFT code, 5 runs (156 atoms): 94 to 248 s each on 16 vCPUs (AMD EPYC, Intel Xeon).", "rev-vdW-DF2 single point on a slab in our DFT code, with a search for lower electronic states, 3 runs (156 atoms): 71 to 871 s each on 16 vCPUs (AMD EPYC, Intel Xeon).", "a search for a fragment's poses with the learned potential PET-MAD (159 atoms): 2,189 s on 16 vCPUs (AMD EPYC).", "a search for a step's saddles with the learned potential PET-MAD, 2 runs (159 to 171 atoms): 3,813 to 6,785 s each on 16 vCPUs (AMD EPYC).", "a search for a fragment's poses among spectators with the learned potential PET-MAD (171 atoms): 1,758 s on 16 vCPUs (Intel Xeon).", "rev-vdW-DF2 search for a saddle and its ends in our DFT code, with the learned potential PET-MAD choosing the steps (171 atoms): 7,986 s on 16 vCPUs (Intel Xeon).", "r²SCAN+rVV10 single point on a slab in our DFT code, with a search for lower electronic states (156 atoms): 331 s on 16 vCPUs (AMD EPYC).", "optB88-vdW single point on a slab in our DFT code, with a search for lower electronic states (156 atoms): 120 s on 16 vCPUs (AMD EPYC).", "RPBE single point on a slab in our DFT code, with a search for lower electronic states (156 atoms): 96 s on 16 vCPUs (AMD EPYC).", "rev-vdW-DF2 single point on a slab in our DFT code, with a search for lower electronic states (171 atoms): 405 s on 32 vCPUs (AMD EPYC).", "r²SCAN+rVV10 single point on a slab in our DFT code, with a search for lower electronic states (171 atoms): 519 s on 32 vCPUs (AMD EPYC).", "optB88-vdW single point on a slab in our DFT code, with a search for lower electronic states (171 atoms): 381 s on 32 vCPUs (AMD EPYC).", "RPBE single point on a slab in our DFT code, with a search for lower electronic states (171 atoms): 303 s on 32 vCPUs (AMD EPYC).", "rev-vdW-DF2 force constants of an adsorbate by finite differences in our DFT code, 3 runs (171 atoms): 1,839 to 7,796 s each on 16 vCPUs (AMD EPYC, Intel Xeon)."]}